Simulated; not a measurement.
{"formula": "SnV4O12", "space_group": "C2", "property": "point defect", "of": {"defect": "O vacancy", "site": ["O", "4c", 0.1667, 0.6805, 0.4633]}, "method": {"name": "r²SCAN supercell at one k-point, searched from several starting structures in PBEsol, corrected for its size, and set against HSE06's band edges", "program": "VASP 6.6.1, with our DFT code for the band edges and the permittivity, and pydefect 0.10.1 for the correction", "known_error": "Seven anion vacancies' levels were 0.6 eV from measured ones on average; formation energies were 0.5 eV off for Schottky and Frenkel pairs, nearly all in halides, and a like calculation of neutral oxygen vacancies was 0.8 eV off."}, "notes": ["Only the nearest neighbours are listed, so longer bonds may be left out.", "The remaining notes are on the crystal's structure and ground state.", "In our tests on thirteen oxides of pentavalent V, the gap in r²SCAN was from 13% narrower than the measured one to 30% wider, and more often wider."], "caution": "Some of these results are doubtful; see the notes after them.", "structure": {"cell": {"a": 10.219, "b": 8.897, "c": 5.867, "beta": 110}, "sites": [["Sn", "2a", 0, -0.0071, 0], ["V", "4c", 0.1966, 0.3287, 0.9781], ["V", "4c", 0.209, 0.5084, 0.4951], ["O", "4c", 0.1163, -0.0001, 0.3557], ["O", "4c", 0.1297, 0.8295, 0.9466], ["O", "4c", 0.1349, 0.4262, 0.7041], ["O", "4c", 0.1332, 0.1519, 0.9425], ["O", "4c", 0.1496, 0.4215, 0.198], ["O", "4c", 0.1667, 0.6805, 0.4633]], "relaxed_in": "r²SCAN", "starting_structure": "a calculated one from the Materials Project"}, "values": {"stable_charges": null, "transition_levels": null, "formation_energy_with_fermi_level_at_valence_band_top_eV": null, "formation_energy_with_fermi_level_in_mid_gap_eV": null}, "ground_state": {"method": "r²SCAN", "program": "our DFT code", "energy_above_hull_meV_per_atom": 38, "magnetic_order": "none"}, "notes_on_the_results": {"notes": ["Charges from +2 to 0 were calculated, in a supercell of 68 atoms whose images lie 10.2 Å apart. There, at one mean-value k-point, away from Γ, VASP relaxed six defect structures with PBEsol, and then, with r²SCAN, the best at each charge that the defect held. A relaxation stops, often at its first step in the second functional, once it is predicted to gain under 4 meV more in the first or 8 meV in the second, and that gain is counted. One that runs out of steps may have up to 50 meV left. The size correction (after Kumagai and Oba) uses a static permittivity of 7.0 to 10.4 by axis. Of two sites it is on the one that is lowest at a charge of +2, by 2.28 eV in PBEsol. Its other charges were started only there, and on another site its levels may differ. Of the six sites that O has, only three were calculated.", "The band edges are HSE06's, by our DFT code, 4.2 eV apart. Aligned by the mean electrostatic potential, HSE06's valence-band top lies 0.74 eV below r²SCAN's, and its conduction-band bottom 0.49 eV above r²SCAN's, whose gap is 3.01 eV with the supercell's settings. These values leave out spin–orbit coupling, which hardly changes the ground state's gap. Unless it is said below, a deep level stays put while those edges move, so its depth changes by that edge's shift.", "The defect's levels aren't settled, since at a charge of 0 the whole cell rearranged. Started from the same rearrangement, the perfect supercell gains nothing that matters in PBEsol, so the rearrangement is the defect's own, and reaches too far for this cell.", "The study goes on without counting those runs of the defect, so none of the numbers below is settled. That leaves no calculated state at a charge of 0, though one there may be stable. It may lie far lower, so any formation energy below may be far too high, and any charge beyond those that were calculated is a guess. As the Fermi level rises through the gap, the defect's charge goes from +2 to +1, then 0. (+2/+1) lies 2.26 eV above the valence-band top and 1.97 eV below the conduction-band bottom: its electron traps itself on a single V (one with 4 O neighbours). That comes from the closed shell's own orbital, counted from the band edge, which avoids the self-interaction that spreads such a carrier. This level moves with that edge, so HSE06's shift is no part of its depth. (+1/0) isn't settled: at a charge of 0, a state that holds its electron may be missing. It isn't known whether the defect can turn negative.", "At a charge of +2, one V atom nearby moves 1.1 Å away from the site, and then has 4 O at 1.66 to 1.76 Å. At a charge of +1 the defect has the trapped electron. 59% of its orbital is on one V, with 15% on another V nearby. The first V's 4 bonds to O, of 1.66 to 1.76 Å, lengthen by between 0.02 and 0.06 Å.", "Formation energy, not settled: −0.53 eV with the Fermi level in mid-gap (−4.77 eV at the valence-band top and 1.48 eV or less at the conduction-band bottom), under the conditions of growth that favour the defect most, with a chemical potential, counted from the element at 0 K, of −1.40 eV for O, in equilibrium with solid V₂O₅ from our own calculations and solid V₆O₁₃ from the Materials Project. Under the conditions that favour it least, it costs 0.30 eV more. Where the energy is below zero, the defect would form until it had moved the Fermi level. These energies put the crystal 38 meV per atom above its competing phases of other formulas, so it is taken as level with them, which narrows the chemical potentials' range or fixes them.", "At a charge of +1 the defect can capture a hole from the valence-band top, which frees 2.26 eV. Its luminescence isn't settled, since its levels aren't, so these numbers are only for information. The atoms then move, by 1.6 amu^½ Å in mass-weighted distance, and give 0.77 eV to phonons, so the emission peaks at 1.50 eV. Of that relaxation, 0.38 eV is the correction for the cell's size, mostly for the ions' polarisation beyond it. The motion and its forces are only those within the cell. By the forces that set off that motion, the phonons' mean energy is 96 meV, and so the Huang–Rhys factor is 8.0. That makes the band 0.64 eV wide at half its height in the cold, and 0.65 eV at 300 K. The two states' parabolas cross 0.73 eV up, which is the classical barrier to capture without light. Any error in HSE06's gap passes into these energies.", "At a charge of 0 at least one starting structure didn't settle, or rearranged the whole cell, and is left out. It didn't settle on every site, so a lower one may have been missed."]}, "run_times": {"this_property": ["Our DFT code, r²SCAN single point (17 atoms, 36 k-points): 12 s on 4 vCPUs (AMD EPYC).", "Our DFT code, HSE06 single point with band energies (17 atoms, 30 k-points, bands at 6 k-points): 2.2 min on 16 vCPUs (AMD EPYC).", "Our DFT code, r²SCAN single point with band energies (17 atoms, 75 k-points, bands at 4 k-points): 19 s on 4 vCPUs (AMD EPYC).", "Our DFT code, r²SCAN DFPT Γ-point phonons, permittivity and Born charges with their ground state (17 atoms, 36 k-points, further k-points of its own for the field's response): 48 s on 16 vCPUs (AMD EPYC).", "pydefect, finite-size charge corrections, 11 runs: 2 to 5 s each on 4 vCPUs (AMD EPYC), summing to 31 s.", "Its runs, timed or not, include those on the perfect crystal, and any on an element, but not those behind its hull of competing phases."]}}